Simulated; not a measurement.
{"formula": "Ba2Cu2IrO6", "space_group": "C2/m", "property": "Mössbauer parameters", "of": {"nucleus": "193Ir"}, "method": {"name": "r²SCAN", "program": "dft", "known_error": "These runs use the DFT code's usual PAW data, as the ground state did."}, "notes": ["Those differ slightly, which adds to the error of any difference between the runs, and can by itself fail a check.", "The hyperfine field rests on the calculated magnetic order, leaves out its orbital and dipolar parts, which can be as large, and isn't given as a value. It has hardly been tested at this nucleus, and may be several times off.", "Spin–orbit coupling is left out, which can move the gradients at and beside Ir. In our tests it moved some heavy elements' by next to nothing, and Bi's in Bi₂Se₃ by over half.", "The gradients are those of the magnetic state, whose order, uneven filling of the orbitals or slight distortion can give a site a gradient or an asymmetry that the structure's symmetry forbids.", "The gradient at Ir depends on how its open d shell is filled, which spin–orbit coupling, left out here, can change. In our tests on four salts of Fe with nearly degenerate d orbitals, the splittings were mostly 1.6 to 3 times too large.", "The remaining notes are on the crystal's structure and ground state.", "The ground state's two gaps alone don't show whether spin–orbit coupling has inverted the bands.", "The magnetic orders were compared without spin–orbit coupling, which is strong on Ir, and can change which is lowest.", "r²SCAN+U can choose the wrong magnetic order, or give one to a crystal that really has none."], "caution": "The crystal's structure or ground state is in some doubt; see the notes after the results.", "structure": {"cell": {"a": 10.434, "b": 5.817, "c": 6.482, "beta": 127.2}, "sites": [["Ba", "4i", 0.2336, 0, 0.6764], ["Cu", "4i", 0.4084, 0, 0.2502], ["Ir", "2a", 0, 0, 0], ["O", "4i", 0.2336, 0, 0.2614], ["O", "8j", 0.0008, 0.2291, 0.7817]], "relaxed_in": "r²SCAN+U (U = 3 eV on Cu)", "starting_structure": "a calculated one from the Alexandria database"}, "values": {"sites": {"Ir": {"isomer_shift_mm_per_s": 0.07, "quadrupole_splitting_mm_per_s": -0.85, "Vzz_1e21_V_per_m2": -5.25, "asymmetry": 0.58, "Vzz_axis": "at 51° to its shortest bond (to O)", "contact_hyperfine_field_T": null}}}, "ground_state": {"method": "r²SCAN+U", "program": "dft", "energy_above_hull_meV_per_atom": 72, "magnetic_order": "antiferromagnetic", "kind_of_order_is_decided_in_this_method": false}, "notes_on_the_results": {"notes": ["The parameters are for atoms at rest. Velocities are for the γ ray of 73 keV. They are calculated without the U, on the structure and in the magnetic order that r²SCAN+U gave. The splitting has the sign of eQVzz, for the ground level's tabulated quadrupole moment Q of +751 mb (Stone, IAEA, INDC(NDS)-0833, 2021).", "At Ir the calculation gives a contact hyperfine field of size 59.6 T.", "By Löwdin's projections in the DFT code, Ir's d orbitals hold 6.72 electrons, and dxy + dx²−y² − (dxz + dyz)/2 − dz² is +0.05, with z along the axis of Vzz. These counts move charge from anions to cations, so they compare only between sites with like neighbours, and to about 0.03 electron. A positive imbalance makes Vzz more positive, but uneven p orbitals, which aren't counted, often outweigh it.", "The isomer shift is against Ir metal, from the density at the nucleus by a straight line that is fitted to the measured shifts of 7 sites. So few sites make the known error itself unsure, and five of them are complex ions, which we calculated in salts of our own choice.", "The remaining notes are on the crystal's structure and ground state.", "The crystal's relaxation began in space group R-3m with 11 atoms in the primitive cell, and didn't keep that symmetry.", "The magnetic order is undecided, since the states that were compared may fill their orbitals differently.", "The crystal has moments on Ir, which has no U, and in our tests on such compounds so narrow a gap in r²SCAN+U was typically a seventh of HSE06's."]}, "run_times": {"this_property": ["r²SCAN single point with electric field gradients (22 atoms, 576 k-points, spin-polarised): 98 s on 16 vCPUs (Intel Xeon).", "r²SCAN single point with electric field gradients on a coarser k-mesh as a check (22 atoms, 280 k-points, spin-polarised): 37 s on 16 vCPUs (Intel Xeon).", "r²SCAN single point (22 atoms, 36 k-points, spin-polarised): 27 s on 4 vCPUs (AMD EPYC).", "r²SCAN single point (22 atoms, 280 k-points, spin-polarised): 36 s on 16 vCPUs (AMD EPYC).", "r²SCAN single point (22 atoms, 280 k-points, spin-polarised): 99 s on 16 vCPUs (AMD EPYC).", "Together these used 74 vCPU-minutes."]}}